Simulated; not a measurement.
{"what": "The least recoil energy that knocks AlH off a surface, as in sputtering and in the ion step of plasma atomic layer etching", "surface": "bare Al(111), then modified (added H: 9 in the cell, or 10.9 per nm²)", "kick": "It's given to the group AlH, led by its Al, along the outward normal.", "series": "Other records change the material, its ending, the modifier, its coverage, the kicked atoms or the angle.", "method": "Born–Oppenheimer molecular dynamics in plane-wave PAW DFT, with r²SCAN in VASP, a cutoff of 400 eV and no dipole correction. It has a shifted 2×2 mesh, Gaussian smearing of 0.2 eV, whose free energy it follows, and the PAW files Al and H.", "search": "The kicked atoms are given one common velocity, and the rest start still, at 0 K. Velocity Verlet moves them on VASP's forces, with no thermostat and a time step that keeps each move under about 0.1 Å. As bonds stretch, the electrons are solved again from spin-polarised starts, and a lower state is taken. A trial near the threshold then goes back to about where that state became the lower. The energy that it still gains is added to the outward motion of the kicked atoms and their ligands. A trial ends once the leading atom has turned back, or has come clear, with whatever it carries, by 2.5 Å more than the covalent radii's sum and at least 4 Å, or by 0.8 Å less once it's over the whole slab and pulled by under 0.2 eV/Å. One that does neither in 1.6 ps or 700 steps, or that nears the slab's next image, counts as not leaving. One that is clear counts as leaving if it has energy to spare. That is its kinetic energy along the normal, less the binding that remains and the numerical drift of the total energy, of which a hot molecule, or one with atoms that weren't kicked, is charged only its rise's share. The binding comes from the slab and the fragment calculated apart, each neutral and as it stands. Kicks are tried until one that takes it off and one that doesn't lie within 6%. That assumes that a stronger kick never does less, which can fail where the atom runs into others or can take them with it. Where that seemed likely, a weaker kick was tried too.", "limits": "This is one site and one direction, and counts only the first flight. What leaves is taken to be neutral, and the electrons stay in their lowest state that was found. Their total spin is free to change, which a real flight may be too quick for, and would then cost more. There are no vibrations, which would spread the threshold, and no spin–orbit coupling, which would lower it for a heavy open-shell atom. It isn't the ion energy at which sputtering begins, since an ion passes on only part of its energy, and that has to be turned outwards.", "check_against_measurements": "Three thresholds in r²SCAN were checked against electron-beam damage. A threshold's largest part is the energy to free an atom, which was checked by 24 elements' cohesive energies, without zero-point or spin–orbit terms. In r²SCAN those are a mean of 0.36 eV (6%) off, and the differences between elements 0.51 eV (25%), of which 94% have the right sign. The three thresholds meet the marks that were set beforehand, but those differences miss theirs, of 20%, so a comparison between elemental solids is rough. Al's own cohesive energy is 3.61 eV, 6.5% over the measured one (Kittel, 2005). Its bonds to other elements weren't checked.", "slab": "Al₆₀H₉, over 83 Å². The slab was cut from the bulk crystal, with 5 atomic layers. The lowest 2 are held at the bulk's places. The modified layer is the lowest, in r²SCAN+rVV10 in our DFT code, of those that learned potentials proposed after 11,257 trial structures. A plasma leaves a layer that is less ordered, and often thicker. Its lattice is r²SCAN+rVV10's, from our DFT code. Its free atoms were relaxed in r²SCAN in VASP, to a largest force of 0.04 eV/Å.", "threshold_in_r²SCAN": {"eV": 4.12, "between_eV": [3.908, 4.123], "found": "where the spare energy vanishes, by interpolation", "the_Al_leaves_just_above_it_as": "AlH₄"}, "doubts": ["Some of these results are doubtful; see the notes after them."], "the_kicked_atoms": {"about": "In r²SCAN, before the kick. Bonds are judged by distance, up to 1.25 times the covalent radii's sum, but none is counted between a compound's cations, and only one for an H on a non-metal. Bader's charges scatter by about 0.1 e between like atoms.", "kicked_mass_Da": 28.0, "depth_of_the_Al_under_the_highest_atom_Å": 1.58, "bonds_to_the_rest_Å": {"Al–Al": [2.97, 2.98, 3.0], "Al–H": [1.65, 1.66, 1.66]}, "bonds_within_the_group_Å": {"Al–H": [1.58]}, "Bader_charges_e": {"the_kicked_Al": 2.18, "the_whole_group": 1.49, "mean_of_the_atoms_that_hold_it": {"Al": 0.49, "H": -0.82}}}, "frozen_removal_energy": {"about": "The energy to take the kicked atoms far away with every atom frozen, theirs and the slab's, as single points on the r²SCAN structure. The slab and the free atoms are each neutral, and each the lowest that a few starting spins led to. The other methods start from r²SCAN's electronic states, and only rVV10 has long-range dispersion. Nothing relaxes, so it's more than a desorption energy.", "eV": {"r²SCAN": 4.69, "r²SCAN+rVV10": 4.81, "PBEsol": 4.52, "RPBE": 4.02}, "the_methods": "agree that it costs energy", "spread_eV": 0.79, "spread_%_of_r²SCAN's": 16.9, "moments_in_r²SCAN_μB": {"free AlH": 0, "the slab that is left": 0.03}}, "trials_in_r²SCAN": [{"kick_eV": 3.908, "outcome": "AlH₄ comes clear, but would fall back", "after_fs": 124, "steps_calculated": 72, "highest_rise_of_the_group's_centre_Å": 3.28, "kinetic_energy_along_the_normal_eV": 0.35, "binding_that_remains_eV": 0.8, "spare_eV": -0.43, "gained_by_changes_of_spin_state_eV": 0.02, "drift_of_the_total_energy_%_of_the_kick": -1.0}, {"kick_eV": 4.123, "outcome": "AlH₄ leaves", "after_fs": 102, "steps_calculated": 63, "highest_rise_of_the_group's_centre_Å": 3.13, "kinetic_energy_along_the_normal_eV": 0.67, "binding_that_remains_eV": 0.67, "spare_eV": 0.01, "gained_by_changes_of_spin_state_eV": 0.03, "drift_of_the_total_energy_%_of_the_kick": -0.5}, {"kick_eV": 6.872, "outcome": "AlH₄ leaves", "after_fs": 44, "steps_calculated": 46, "highest_rise_of_the_group's_centre_Å": 2.34, "kinetic_energy_along_the_normal_eV": 3.57, "binding_that_remains_eV": 0.49, "spare_eV": 3.09, "gained_by_changes_of_spin_state_eV": 0.04, "drift_of_the_total_energy_%_of_the_kick": -0.1}], "the_slowest_flight_that_left": {"about": "In r²SCAN, after the kick of 4.123 eV. The rise, the kinetic energy and the pull are along the normal, for the centre of mass of the kicked atoms with any ligands that hung on them, less any that have broken away. Their moment is that within the PAW spheres, which hold only part of it.", "columns": ["fs", "rise_Å", "kinetic_energy_eV", "the_cell's_potential_energy_eV", "pull_back_eV_per_Å", "moment_μB"], "rows": [[9.92, 0.51, 3.44, 0.4, 2.03, 0.0], [21.53, 1.03, 2.32, 1.33, 2.92, 0.0], [36.63, 1.53, 1.28, 2.09, -0.21, 0.0], [52.77, 2.02, 1.31, 2.59, -0.03, 0.0], [69.83, 2.5, 0.8, 2.96, 1.98, 0.0], [94.53, 3.0, 0.5, 3.01, 0.31, 0.13]], "hardest_pull_eV_per_Å": 3.11, "at_a_rise_of_Å": 1.15, "as_AlH₄_comes_clear": {"angle_from_the_normal_deg": 2, "kinetic_energy_of_its_sideways_motion_eV": 0.0, "kinetic_energy_of_its_rotation_and_vibration_eV": 0.23, "kinetic_energy_of_the_slab_eV": 0.14, "largest_move_of_an_atom_of_the_slab_Å": 0.37}}, "tests_of_the_method": {"The frozen removal energy in r²SCAN on a shifted 4×4 mesh": {"eV": 4.69, "difference_eV": -0.01, "difference_%": -0.2}}, "structure": {"about": "In Å, with atoms counted from 0.", "cell": [[9.77, 0.0, 0.0], [-4.885, 8.461, 0.0], [0.0, 0.0, 27.4]], "symbols": ["Al", "Al", "Al", "Al", "Al", "Al", "Al", "Al", "Al", "Al", "Al", "Al", "Al", "Al", "Al", "Al", "Al", "Al", "Al", "Al", "Al", "Al", "Al", "Al", "Al", "Al", "Al", "Al", "Al", "Al", "Al", "Al", "Al", "Al", "Al", "Al", "Al", "Al", "Al", "Al", "Al", "Al", "Al", "Al", "Al", "Al", "H", "H", "H", "Al", "Al", "Al", "H", "H", "H", "H", "Al", "Al", "Al", "Al", "Al", "Al", "Al", "Al", "Al", "Al", "Al", "H", "H"], "positions": [[-1.628, 2.82, 2.0], [-1.628, 5.64, 2.0], [-4.071, 7.051, 2.0], [0.814, 1.41, 2.0], [0.814, 4.23, 2.0], [3.256, 0.0, 2.0], [3.256, 2.82, 2.0], [3.256, 5.64, 2.0], [0.814, 7.051, 2.0], [5.699, 1.41, 2.0], [5.699, 4.23, 2.0], [8.141, 0.0, 2.0], [-0.814, 1.41, 4.303], [-0.814, 4.23, 4.303], [-3.256, 5.64, 4.303], [1.628, 0.0, 4.303], [1.628, 2.82, 4.303], [-0.814, 7.051, 4.303], [4.071, 1.41, 4.303], [4.071, 4.23, 4.303], [1.628, 5.64, 4.303], [6.513, 0.0, 4.303], [6.513, 2.82, 4.303], [4.071, 7.051, 4.303], [0.017, -0.017, 6.699], [0.016, 2.796, 6.637], [-2.453, 4.233, 6.638], [-2.455, 7.042, 6.694], [2.449, 1.383, 6.657], [0.0, 5.622, 6.63], [4.876, -0.016, 6.614], [4.897, 2.829, 6.654], [2.46, 4.225, 6.676], [2.47, 7.036, 6.652], [7.346, 1.393, 6.667], [4.901, 5.635, 6.685], [-1.643, 2.861, 8.97], [-1.64, 5.668, 9.003], [5.712, 1.4, 8.964], [3.263, 5.632, 9.031], [5.686, 4.227, 9.024], [0.801, 4.234, 8.953], [0.841, 7.071, 8.99], [8.133, -0.019, 9.069], [-3.13, 0.02, 11.497], [6.581, 2.845, 11.278], [4.926, 5.379, 12.264], [2.484, 6.944, 12.09], [6.434, 0.098, 13.345], [0.788, 1.383, 9.056], [3.253, -0.011, 9.077], [3.259, 2.756, 8.996], [0.056, 0.326, 12.275], [2.173, 1.412, 12.181], [4.148, -1.283, 13.177], [4.78, -0.02, 15.487], [-4.106, 7.014, 9.106], [-3.277, 5.614, 11.394], [1.528, -0.051, 11.371], [-0.816, 1.499, 11.31], [-0.675, 7.075, 11.34], [1.629, 2.918, 11.306], [-0.792, 4.303, 11.356], [4.883, 0.017, 13.91], [4.194, 1.471, 11.416], [4.079, 4.211, 11.307], [1.676, 5.643, 11.273], [6.614, 7.027, 12.463], [4.144, 1.336, 13.237]], "held_atoms": [0, 1, 2, 3, 4, 5, 6, 7, 8, 9, 10, 11, 12, 13, 14, 15, 16, 17, 18, 19, 20, 21, 22, 23], "kicked_atoms": [63, 55], "direction_of_the_kick": [0, 0, 1], "moves_of_over_0.2_Å_by_the_end_of_the_trial_at_4.123_eV": {"H 47": [-0.1, 0.11, 0.25], "H 48": [0.09, 0.06, 3.97], "H 53": [0.2, 0.02, 0.18], "H 54": [-0.01, -0.03, 4.47], "H 55": [-0.19, 1.15, 2.88], "Al 63": [0.01, 0.04, 3.14], "Al 64": [-0.03, -0.1, 0.35], "H 68": [0.32, -0.81, 2.29]}}, "notes_on_the_results": {"doubts": ["At 3.908 eV much binding remained where the trajectory stopped, 0.80 eV (20% of the kick). That usually means that the fragment still shares charge with the slab, which r²SCAN exaggerates. Any further loss to the slab is neglected.", "At 4.123 eV much binding remained where the trajectory stopped, 0.67 eV (16% of the kick). That usually means that the fragment still shares charge with the slab, which r²SCAN exaggerates. Any further loss to the slab is neglected."]}, "run_times": ["r²SCAN relaxation in VASP (69 atoms): 955 s on 32 vCPUs (AMD EPYC).", "single point in VASP (r²SCAN), 7 runs (64 to 69 atoms): 93 to 611 s each on 32 vCPUs (AMD EPYC, Intel Xeon).", "single points of a free atom or molecule in VASP, in several spin states (r²SCAN), 4 runs (2 to 5 atoms): 30 to 73 s each on 16 vCPUs (AMD EPYC, Intel Xeon).", "a leg of a r²SCAN trajectory in VASP, 4 runs (69 atoms): 978 to 8,443 s each on 32 vCPUs (AMD EPYC, Intel Xeon).", "single points in VASP (r²SCAN, r²SCAN+rVV10, PBEsol, RPBE), 2 runs (67 to 69 atoms): 171 to 226 s each on 32 vCPUs (AMD EPYC, Intel Xeon).", "single points of a free atom or molecule in VASP, in several spin states (r²SCAN, r²SCAN+rVV10, PBEsol, RPBE) (2 atoms): 62 s on 16 vCPUs (AMD EPYC).", "r²SCAN single point in VASP, with Bader's charges by critic2 (69 atoms): 134 s on 32 vCPUs (AMD EPYC)."]}